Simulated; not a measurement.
{"formula": "LiGd2IrO6", "space_group": "P2_1/c", "property": "electric field gradients and quadrupole couplings", "method": {"name": "r²SCAN", "program": "dft", "known_error": "These runs use the DFT code's usual PAW data, as the ground state did."}, "notes": ["The gradients are for atoms at rest. Vzz is the tensor's principal value of largest size. A coupling is the size of eQVzz/h, for the isotope's tabulated quadrupole moment Q (Stone, IAEA, INDC(NDS)-0833, 2021). A site's number counts its element's sites in the structure's order.", "Spin–orbit coupling is left out, which can move the gradients at and beside Gd and Ir. In our tests it moved some heavy elements' by next to nothing, and Bi's in Bi₂Se₃ by over half.", "The gradient at Gd is less sure than the known error says: in our tests on three metals, Gd's was 0.4 to 1.6 times the measured one.", "The gradients are those of the magnetic state, whose order, uneven filling of the orbitals or slight distortion can give a site a gradient or an asymmetry that the structure's symmetry forbids. Where it makes a site's atoms differ, the largest is given. An NQR line leaves out the hyperfine field of that order, which would split it.", "The gradient at Ir depends on how its open d shell is filled, which spin–orbit coupling, left out here, can change. In our tests on four salts of Fe with nearly degenerate d orbitals, the splittings were mostly 1.6 to 3 times too large.", "The remaining notes are on the crystal's structure and ground state.", "The ground state's two gaps alone don't show whether spin–orbit coupling has inverted the bands.", "Without a U, r²SCAN can turn an insulating oxide or halide with moments into a metal.", "The magnetic orders were compared without spin–orbit coupling, which is strong on Ir, and can change which is lowest.", "r²SCAN can give a metal moments that are too large, or that the real one lacks, and can choose the wrong order."], "caution": "Some of these results are doubtful; see the notes after them.", "values": {"sites": {"Li": {"Vzz_1e21_V_per_m2": 0.1, "asymmetry": 0.87, "isotope": "7Li", "quadrupole_coupling_size_MHz": 0.096, "highest_NQR_line_MHz": 0.054}, "Gd": {"Vzz_1e21_V_per_m2": -14.1, "asymmetry": 0.43, "isotope": "155Gd", "quadrupole_coupling_size_MHz": 434, "highest_NQR_line_MHz": 223}, "Ir": {"Vzz_1e21_V_per_m2": 22.7, "asymmetry": 0.33, "Vzz_axis": "towards a neighbouring O", "isotope": "191Ir", "quadrupole_coupling_size_MHz": 448, "highest_NQR_line_MHz": 228}, "O1": {"Vzz_1e21_V_per_m2": 8.12, "asymmetry": 0.23, "isotope": "17O", "quadrupole_coupling_size_MHz": 5.03, "highest_NQR_line_MHz": 1.49}, "O2": {"Vzz_1e21_V_per_m2": 6.19, "asymmetry": 0.46, "isotope": "17O", "quadrupole_coupling_size_MHz": 3.83, "highest_NQR_line_MHz": 1.11}, "O3": {"Vzz_1e21_V_per_m2": 8.27, "asymmetry": 0.2, "isotope": "17O", "quadrupole_coupling_size_MHz": 5.12, "highest_NQR_line_MHz": 1.52}}}, "structure": {"cell": {"a": 5.305, "b": 5.711, "c": 9.162, "beta": 123.47}, "sites": [["Li", "2a", 0, 0, 0], ["Gd", "4e", 0.2254, 0.0782, 0.7447], ["Ir", "2d", 0.5, 0, 0.5], ["O", "4e", 0.139, 0.1847, 0.4464], ["O", "4e", 0.2747, 0.7114, 0.4437], ["O", "4e", 0.3595, 0.0372, 0.2504]], "relaxed_in": "r²SCAN", "starting_structure": "a guess, made by putting other elements into another crystal's structure, and relaxing or resizing it with learned potentials"}, "ground_state": {"method": "r²SCAN", "program": "dft", "energy_above_hull_meV_per_atom": 0, "magnetic_order": "ferrimagnetic", "kind_of_order_is_decided_in_this_method": false}, "notes_on_the_results": {"notes": ["By Löwdin's projections in the DFT code, Ir's d orbitals hold 6.80 electrons, and dxy + dx²−y² − (dxz + dyz)/2 − dz² is +0.45, with z along the axis of Vzz. These counts move charge from anions to cations, so they compare only between sites with like neighbours, and to about 0.03 electron. A positive imbalance makes Vzz more positive, but uneven p orbitals, which aren't counted, often outweigh it.", "The gradient at Ir is less sure than the known error says.", "At Li, Gd, O1, O2 and O3, a coarser mesh of k-points may change the gradient by up to a quarter, or by 0.04 × 10²¹ V/m² where it is small.", "Where the asymmetry is near 1, Vzz's sign and axis say little.", "The remaining notes are on the crystal's structure and ground state.", "The magnetic order is undecided, since the lowest states are too close to rank with confidence.", "The gap depends on the order: in r²SCAN and on the same k-points, another state, with opposed spins and no net moment, has a gap of 0.26 eV.", "By the formula's charges, its Ir has four 5d electrons, and in an octahedron spin–orbit coupling usually leaves such an ion with no moment (J = 0). So the real crystal may well have no moments on Ir, and no order of them. In our tests K₂OsBr₆ and Ba₂YIrO₆ kept their moments even with the coupling, though both are really non-magnetic (Warzanowski et al., doi:10.1103/PhysRevB.108.125120, 2023; and Hammerath et al., arXiv:1707.06027, 2017)."]}, "run_times": {"this_property": ["r²SCAN single point with electric field gradients (20 atoms, 840 k-points, spin-polarised): 2.0 min on 16 vCPUs (Intel Xeon).", "r²SCAN single point with electric field gradients on a coarser k-mesh as a check (20 atoms, 420 k-points, spin-polarised): 56 s on 16 vCPUs (Intel Xeon).", "r²SCAN single point (20 atoms, 420 k-points, spin-polarised): 2.5 min on 16 vCPUs (Intel Xeon).", "Together these used 87 vCPU-minutes."]}}